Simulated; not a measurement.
{"formula": "Pt4Cu3Ga2", "space_group": "C2/m", "property": "orbital make-up of the electronic states", "method": {"name": "r²SCAN, with Löwdin's projections of the states", "program": "our DFT code", "known_error": "In our tests on 61 crystals, our DFT code and VASP agreed within 0.05 eV on a centre and 1 point on a share nine times in ten, but another choice of orbitals often changes a share by 10 to 60% of itself, and typically moves a centre by 0.1 eV, or by 0.3 for an early metal's d and 0.7 for a metal's p."}, "notes": ["Our DFT code projects the states on free atoms' orbitals, made orthogonal by Löwdin's method, and our own script averages over energy, so counts and shares are approximate.", "A shell's centre is the mean energy of the middle 80% of its filled states, over all its element's atoms, and its marks are the means around their 10% and 90% points. Its count includes its share of the bonds, so a formally empty shell has one too.", "Energies are from the Fermi level, and states are counted down to −12 eV, or −17 for Ga 4s and Ga 4p. A shell may have gaps between its marks, so its centre is a mean and needn't be a level. Weight in a distant band can pull a mark far out, and the centre too.", "Densities of states are of both spins, and are converged to about 5%, except beside narrow peaks and in dips. Those at the Fermi level are averaged over about 0.1 eV, so beside a steep edge they take in its tail.", "The rest of the states lies in shells that aren't named, such as most elements' outer s, or in no orbital, as between the atoms. Most metals' empty p shells aren't projected on, so their neighbours' counts and shares take in part of that weight.", "These states are calculated without spin–orbit coupling, which would split Pt 5d."], "values": {"filled_shells": {"Pt 5d": {"electrons_per_atom": 9.1, "centre_eV": -3.49, "lower_mark_eV": -5.8, "upper_mark_eV": -1.2}, "Cu 3d": {"electrons_per_atom": 9.7, "centre_eV": -2.67, "lower_mark_eV": -4.4, "upper_mark_eV": -1.4}, "Ga 4s": {"electrons_per_atom": 1.2, "centre_eV": -7.68, "lower_mark_eV": -9.9, "upper_mark_eV": -1.9}, "Ga 4p": {"electrons_per_atom": 2.4, "centre_eV": -4.71, "lower_mark_eV": -7.5, "upper_mark_eV": -1.2}}, "states_at_the_fermi_level_per_eV_per_atom": 0.24, "mean_states_per_eV_per_atom_in_ranges_from_the_fermi_level": {"−1.5 to 0 eV": 0.77, "−0.3 to 0 eV": 0.3, "0 to 0.3 eV": 0.25, "0 to 1.5 eV": 0.26}, "shares_at_the_fermi_level_percent": {"Pt 5d": 39, "Ga 4p": 21, "Cu 3d": 15, "Ga 4s": 5, "the rest": 20}, "states_at_the_fermi_level_per_eV_per_atom_of_its_element": {"Pt 5d": 0.22, "Cu 3d": 0.11, "Ga 4s": 0.055, "Ga 4p": 0.23}}, "structure": {"cell": {"a": 7.724, "b": 4.022, "c": 8.023, "beta": 97.04}, "sites": [["Pt", "4i", 0.0035, 0, 0.327], ["Pt", "4i", 0.3298, 0, 0.1121], ["Cu", "2a", 0, 0, 0], ["Cu", "4i", 0.3388, 0, 0.4634], ["Ga", "4i", 0.3321, 0, 0.778]], "relaxed_in": "r²SCAN", "starting_structure": "a calculated one from the Alexandria database"}, "ground_state": {"method": "r²SCAN", "program": "our DFT code", "energy_above_hull_meV_per_atom": 47, "magnetic_order": "none"}, "notes_on_the_results": {"notes": ["Within 1.5 eV of the Fermi level the density of states, per eV and atom and averaged over about 0.1 eV, is highest (1.60) at −1.30 eV. Within 1.5 eV of the Fermi level it is lowest (0.22) at +1.00 eV."]}, "run_times": {"this_property": ["Our DFT code, r²SCAN single point with density of states (9 atoms, 500 k-points, 2,916-point k-mesh for the density of states): 39 s on 16 vCPUs (AMD EPYC)."]}}